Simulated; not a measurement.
{"formula": "Mn3Ti3Te2O16", "space_group": "Cm", "property": "Bader charges", "method": {"name": "r²SCAN+U (U = 1.7 eV on Mn and 1.4 eV on Ti), with Bader's analysis of the density", "program": "our DFT code", "known_error": "In our tests on over 100 crystals, our DFT code's and VASP's mean charges of an element differed by 0.01 e in the median, and by about 0.3 e at most, in perchlorates, where our DFT code's match a calculation with all the electrons."}, "notes": ["Sites are numbered by element in the order of the structure's list, and are given only where an element's atoms differ by 0.05 e or more.", "A Bader charge is not an oxidation state: in a salt it's usually smaller, and in an alloy it also counts how the atoms share the space.", "Our own script averages the atoms' charges, and gives any maximum of the density on a bond between two like atoms of a non-metal or metalloid to those atoms.", "The values leave out spin–orbit coupling.", "The remaining notes are on the crystal's structure and ground state.", "In our tests on oxides, the gap in r²SCAN with a U missed measured ones by 0.5 eV on average, and was about as often too wide as too narrow.", "r²SCAN+U can choose the wrong magnetic order, or give one to a crystal that really has none."], "caution": "The crystal's structure or ground state is in some doubt; see the notes after the results.", "values": {"mean_charges_e": {"Mn": 1.75, "Ti": 2.37, "Te": 3.43, "O": -1.2}, "charges_of_unlike_sites_e": {"Mn1": 1.58, "Mn2": 1.84, "O1": -1.23, "O2": -1.15, "O3": -1.19, "O4": -1.25, "O5": -1.13, "O6": -1.15, "O7": -1.2, "O8": -1.18, "O9": -1.26, "O10": -1.24, "O11": -1.2, "O12": -1.19}, "mean_basin_volumes_Å3": {"Mn": 9.0, "Ti": 7.0, "Te": 8.6, "O": 14.1}}, "structure": {"cell": {"a": 10.708, "b": 5.922, "c": 9.16, "beta": 92.87}, "sites": [["Mn", "2a", 0, 0, 0], ["Mn", "4b", 0.0776, 0.2544, 0.4951], ["Ti", "2a", 0.3291, 0, 0.5078], ["Ti", "4b", 0.2554, 0.2511, -0.0019], ["Te", "2a", 0.5016, 0, 0.7784], ["Te", "2a", 0.835, 0, 0.2799], ["O", "2a", -0.0052, 0, 0.3863], ["O", "2a", 0.1651, 0, 0.5818], ["O", "2a", 0.1813, 0, 0.0856], ["O", "2a", 0.3525, 0, 0.9006], ["O", "2a", 0.4906, 0, 0.4034], ["O", "2a", 0.6328, 0, 0.6325], ["O", "2a", 0.6935, 0, 0.1349], ["O", "2a", 0.8156, 0, 0.8937], ["O", "4b", 0.0848, 0.2693, 0.8887], ["O", "4b", 0.2649, 0.2675, 0.3955], ["O", "4b", 0.3941, 0.2787, 0.1442], ["O", "4b", 0.4166, 0.2104, 0.646]], "relaxed_in": "r²SCAN+U (U = 1.7 eV on Mn and 1.4 eV on Ti)", "starting_structure": "a calculated one from the Materials Project"}, "ground_state": {"method": "r²SCAN+U", "program": "our DFT code", "energy_above_hull_meV_per_atom": 110, "magnetic_order": "ferrimagnetic", "kind_of_order_is_decided_in_this_method": false}, "notes_on_the_results": {"notes": ["The remaining notes are on the crystal's structure and ground state.", "The magnetic order is undecided, since most of the net moment is that of Mn spins, alone or in chains or layers, on which the other spins' couplings largely cancel, and no order was obtained that differs only in that these alternate."]}, "run_times": {"this_property": ["Our DFT code, r²SCAN+U single point with Bader charges (24 atoms, 128 k-points, spin-polarised): 1.8 min on 16 vCPUs (AMD EPYC)."]}}